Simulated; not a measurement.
{"formula": "MnGa2Se4", "space_group": "I-42m", "property": "infrared spectrum", "method": {"name": "r²SCAN, from the harmonic vibrations at Γ and the Born charges, with those charges from Berry phases, and with the electronic permittivity in PBEsol+U (U = 3.9 eV on Mn)", "program": "dft", "known_error": "In our tests of r²SCAN on 200 measured infrared and Raman lines of 41 crystals, half of the frequencies were within 1.6% and nine in ten within 7%, soft ones worst, but no intensity was compared with a measurement; none of those tests was on a magnet."}, "notes": ["By symmetry, the optical modes are 2A1 + 2B1, seen in Raman spectra alone; 3B2 + 5E, seen in both Raman and infrared spectra; and A2, seen in neither.", "Only a few kinds of bond are examined in naming a mode's motion, so it may also stretch others.", "The lines are at their harmonic, transverse frequencies. Stability away from Γ wasn't calculated. Intensities are areas, averaged over directions and for a mole of the formula as it's written. A relative one has the largest as 100, and is null where symmetry forbids the line. Brackets give the direction of the field that is absorbed. Only the main shares of the kinetic energy are given.", "The remaining notes are on the crystal's structure and ground state.", "A real form can lie above another if it is made at high pressure or temperature. DFT can also misrank two forms, as r²SCAN puts rutile above anatase, and hcp Co above bcc.", "r²SCAN can choose the wrong magnetic order, or give one to a crystal that really has none."], "caution": "Some of these results are doubtful; see the notes after them.", "structure": {"cell": {"a": 5.469, "c": 11.677}, "sites": [["Mn", "2a", 0, 0, 0], ["Ga", "4d", 0, 0.5, 0.25], ["Se", "8i", 0.232, 0.232, 0.3755]], "relaxed_in": "r²SCAN", "starting_structure": "a calculated one from the Materials Project"}, "values": {"infrared_active_lines": 8, "strongest_line_cm-1": 216, "its_intensity_km_per_mol": 673, "total_intensity_km_per_mol": 1359, "highest_polar_longitudinal_frequency_cm-1": 289, "lines": [{"frequency_cm-1": 78, "symmetry": "E (⊥ c)", "relative_intensity": 2, "raman_active": true, "kinetic_energy": "Se 57%, Ga 23%, Mn 20%"}, {"frequency_cm-1": 90, "symmetry": "B1", "relative_intensity": null, "raman_active": true, "kinetic_energy": "Ga 58%, Se 42%"}, {"frequency_cm-1": 107, "symmetry": "E (⊥ c)", "relative_intensity": 0, "raman_active": true, "kinetic_energy": "Se 62%, Ga 28%"}, {"frequency_cm-1": 115, "symmetry": "B2 (∥ c)", "relative_intensity": 3, "raman_active": true, "kinetic_energy": "Se 67%, Mn 32%"}, {"frequency_cm-1": 136, "symmetry": "A1", "relative_intensity": null, "raman_active": true, "kinetic_energy": "Se 100%"}, {"frequency_cm-1": 190, "symmetry": "A2", "relative_intensity": null, "raman_active": false, "kinetic_energy": "Se 100%", "motion": "stretches Ga–Se"}, {"frequency_cm-1": 194, "symmetry": "A1", "relative_intensity": null, "raman_active": true, "kinetic_energy": "Se 100%"}, {"frequency_cm-1": 216, "symmetry": "E (⊥ c)", "relative_intensity": 100, "raman_active": true, "kinetic_energy": "Ga 38%, Se 33%, Mn 29%", "motion": "stretches Ga–Se and Mn–Se"}, {"frequency_cm-1": 219, "symmetry": "B2 (∥ c)", "relative_intensity": 27, "raman_active": true, "kinetic_energy": "Mn 55%, Se 45%", "motion": "stretches Mn–Se"}, {"frequency_cm-1": 220, "symmetry": "E (⊥ c)", "relative_intensity": 16, "raman_active": true, "kinetic_energy": "Se 48%, Mn 28%, Ga 24%", "motion": "stretches Ga–Se and Mn–Se"}, {"frequency_cm-1": 227, "symmetry": "E (⊥ c)", "relative_intensity": 22, "raman_active": true, "kinetic_energy": "Ga 59%, Se 38%", "motion": "stretches Ga–Se"}, {"frequency_cm-1": 236, "symmetry": "B1", "relative_intensity": null, "raman_active": true, "kinetic_energy": "Se 58%, Ga 42%", "motion": "stretches Ga–Se"}, {"frequency_cm-1": 270, "symmetry": "B2 (∥ c)", "relative_intensity": 30, "raman_active": true, "kinetic_energy": "Ga 72%, Se 26%", "motion": "stretches Ga–Se"}]}, "ground_state": {"method": "r²SCAN", "program": "dft", "energy_above_hull_meV_per_atom": 12, "magnetic_order": "antiferromagnetic"}, "notes_on_the_results": {"notes": ["HSE06 gave no electronic permittivity. The response to a field didn't converge with the k-points of our usual mesh, and no finer one was run. So PBEsol stood in for HSE06, with a U of 3.9 eV on Mn. In our tests PBEsol+U's value was 8 to 34% above HSE06's in seven magnets, and 81% in one with a narrow gap, so it doesn't compare well with another crystal's in HSE06.", "The Born charges, as means over directions and each element's atoms, are 1.91 for Mn, 2.65 for Ga and −1.80 for Se. A line's dipole needn't follow from the mean Born charges, since their principal values run from 1.58 to 2.56 for Mn and from −2.49 to −0.89 for Se.", "The remaining notes are on the crystal's structure and ground state.", "The crystal lies 12 meV per atom above another structure of this formula, a measured one (COD 7222755) in space group I-4.", "Without a U, the gap in r²SCAN of a compound with moments on an open d shell can be several times too narrow."]}, "run_times": {"this_property": ["r²SCAN finite-difference Γ-point phonons with their ground state (14 atoms, 64 k-points, spin-polarised): 3.5 min on 16 vCPUs (AMD EPYC).", "r²SCAN single point with Berry-phase polarisation, 6 runs (14 atoms, 196 k-points, spin-polarised): 72 s to 5.3 min each on 16 vCPUs (AMD EPYC), summing to 15 min.", "r²SCAN single point with Berry-phase polarisation, 3 runs (14 atoms, 196 k-points, spin-polarised): 18 to 25 s each on one H100 GPU, summing to 65 s.", "HSE06 single point (14 atoms, 32 k-points, spin-polarised): 34 s on 16 vCPUs (AMD EPYC).", "HSE06 DFPT permittivity and Born charges with their ground state (14 atoms, 32 k-points, spin-polarised): 17 min on 32 vCPUs (AMD EPYC).", "PBEsol+U single point, 2 runs (14 atoms, spin-polarised): 14 s (32 k-points) and 34 s (128 k-points) on 4 vCPUs (Intel Xeon 6975P-C).", "PBEsol+U single point with band energies, 2 runs (14 atoms, 128 k-points, spin-polarised): 76 s (bands at 55 k-points) and 94 s (bands at 23 k-points) on 4 vCPUs (Intel Xeon).", "PBEsol+U DFPT permittivity and Born charges with their ground state (14 atoms, 64 k-points, 240-point k-mesh for the field's response in a reduced basis, spin-polarised): 4.4 min on one H100 GPU.", "PBEsol+U DFPT permittivity and Born charges with their ground state (14 atoms, 294 k-points, 1,176-point k-mesh for the field's response in a reduced basis, spin-polarised): 24 min on 32 vCPUs (Intel Xeon).", "Together these used 27 vCPU-hours and 5.5 min of an H100."]}}